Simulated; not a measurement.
{"formula": "AuInZrS3", "space_group": "Cmcm", "property": "Bader charges", "method": {"name": "r²SCAN, with Bader's analysis of the density", "program": "our DFT code", "known_error": "In our tests on over 100 crystals, our DFT code's and VASP's mean charges of an element differed by 0.01 e in the median, and by about 0.3 e at most, in perchlorates, where our DFT code's match a calculation with all the electrons."}, "notes": ["Sites are numbered by element in the order of the structure's list, and are given only where an element's atoms differ by 0.05 e or more.", "A Bader charge is not an oxidation state: in a salt it's usually smaller, and in an alloy it also counts how the atoms share the space.", "Our own script averages the atoms' charges, and gives any maximum of the density on a bond between two like atoms of a non-metal or metalloid to those atoms.", "The values leave out spin–orbit coupling."], "caution": "The crystal's structure or ground state is in some doubt; see the notes after the results.", "structure": {"cell": {"a": 3.697, "b": 14.765, "c": 10.046}, "sites": [["Au", "4c", 0, 0.3187, 0.25], ["In", "4c", 0, 0.6782, 0.25], ["Zr", "4a", 0, 0, 0], ["S", "4c", 0, 0.045, 0.25], ["S", "8f", 0, 0.3805, 0.0288]], "relaxed_in": "r²SCAN", "starting_structure": "a calculated one from the Open Quantum Materials Database"}, "values": {"mean_charges_e": {"Au": -0.06, "In": 1.01, "Zr": 2.17, "S": -1.04}, "charges_of_unlike_sites_e": {"S1": -1.13, "S2": -1.0}, "mean_basin_volumes_Å3": {"Au": 25.9, "In": 19.8, "Zr": 12.8, "S": 26.2}}, "ground_state": {"method": "r²SCAN", "program": "our DFT code", "energy_above_hull_meV_per_atom": 105, "magnetic_order": "none"}, "notes_on_the_results": {"notes": ["The remaining notes are on the crystal's structure and ground state.", "In r²SCAN, a gap as narrow as this crystal's is often half the real one, or less."]}, "run_times": {"this_property": ["Our DFT code, r²SCAN single point with Bader charges (12 atoms, 144 k-points): 27 s on 4 vCPUs (AMD EPYC)."]}}